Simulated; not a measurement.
{"formula": "La3MgAlS7", "space_group": "P6_3", "property": "infrared spectrum", "method": {"name": "r²SCAN, from the harmonic vibrations at Γ and the Born charges", "program": "dft", "known_error": "In our tests of r²SCAN on 200 measured infrared and Raman lines of 41 crystals, half of the frequencies were within 1.6% and nine in ten within 7%, soft ones worst, but no intensity was compared with a measurement."}, "notes": ["By symmetry, the optical modes are 12E2, seen in Raman spectra alone; 11A + 11E1, seen in both Raman and infrared spectra; and 12B, seen in neither.", "Only a few kinds of bond are examined in naming a mode's motion, so it may also stretch others.", "The lines are at their harmonic, transverse frequencies. Stability away from Γ wasn't calculated. Intensities are areas, averaged over directions and for a mole of the formula as it's written. A relative one has the largest as 100, and is null where symmetry forbids the line. Brackets give the direction of the field that is absorbed. Only the main shares of the kinetic energy are given.", "The remaining notes are on the crystal's structure and ground state.", "The gap in r²SCAN is typically 20 to 30% too narrow, by our tests."], "caution": "Some of these results are doubtful; see the notes after them.", "structure": {"cell": {"a": 10.251, "c": 6.116}, "sites": [["La", "6c", 0.1396, 0.376, 0], ["Mg", "2a", 0, 0, 0.2909], ["Al", "2b", "1/3", "2/3", 0.4201], ["S", "2b", "1/3", "2/3", 0.7834], ["S", "6c", 0.0886, 0.234, 0.5473], ["S", "6c", 0.1031, 0.5833, 0.2743]], "relaxed_in": "r²SCAN", "starting_structure": "a calculated one from the Materials Project"}, "values": {"infrared_active_lines": 22, "strongest_line_cm-1": 246, "its_intensity_km_per_mol": 1210, "total_intensity_km_per_mol": 6412, "highest_polar_longitudinal_frequency_cm-1": 492, "lines": [{"frequency_cm-1": 53, "symmetry": "A (∥ c)", "relative_intensity": 2, "raman_active": true, "kinetic_energy": "La 81%, S 17%"}, {"frequency_cm-1": 75, "symmetry": "E1 (⊥ c)", "relative_intensity": 0, "raman_active": true, "kinetic_energy": "La 92%"}, {"frequency_cm-1": 75, "symmetry": "E2", "relative_intensity": null, "raman_active": true, "kinetic_energy": "La 92%"}, {"frequency_cm-1": 81, "symmetry": "B", "relative_intensity": null, "raman_active": false, "kinetic_energy": "La 89%"}, {"frequency_cm-1": 86, "symmetry": "E2", "relative_intensity": null, "raman_active": true, "kinetic_energy": "La 81%, S 15%"}, {"frequency_cm-1": 87, "symmetry": "B", "relative_intensity": null, "raman_active": false, "kinetic_energy": "La 83%"}, {"frequency_cm-1": 90, "symmetry": "A (∥ c)", "relative_intensity": 24, "raman_active": true, "kinetic_energy": "S 62%, La 20%, Mg 18%"}, {"frequency_cm-1": 100, "symmetry": "E1 (⊥ c)", "relative_intensity": 2, "raman_active": true, "kinetic_energy": "La 84%"}, {"frequency_cm-1": 110, "symmetry": "E2", "relative_intensity": null, "raman_active": true, "kinetic_energy": "La 83%"}, {"frequency_cm-1": 138, "symmetry": "B", "relative_intensity": null, "raman_active": false, "kinetic_energy": "La 97%"}, {"frequency_cm-1": 140, "symmetry": "E1 (⊥ c)", "relative_intensity": 9, "raman_active": true, "kinetic_energy": "S 66%, Al 19%"}, {"frequency_cm-1": 149, "symmetry": "E2", "relative_intensity": null, "raman_active": true, "kinetic_energy": "S 55%, Al 26%, La 19%", "motion": "shifts AlS₄ groups"}, {"frequency_cm-1": 151, "symmetry": "E1 (⊥ c)", "relative_intensity": 84, "raman_active": true, "kinetic_energy": "S 58%, La 31%"}, {"frequency_cm-1": 153, "symmetry": "A (∥ c)", "relative_intensity": 29, "raman_active": true, "kinetic_energy": "S 61%, La 31%", "motion": "shifts AlS₄ groups"}, {"frequency_cm-1": 168, "symmetry": "A (∥ c)", "relative_intensity": 4, "raman_active": true, "kinetic_energy": "La 88%"}, {"frequency_cm-1": 169, "symmetry": "E1 (⊥ c)", "relative_intensity": 33, "raman_active": true, "kinetic_energy": "S 89%"}, {"frequency_cm-1": 175, "symmetry": "E2", "relative_intensity": null, "raman_active": true, "kinetic_energy": "S 87%"}, {"frequency_cm-1": 176, "symmetry": "B", "relative_intensity": null, "raman_active": false, "kinetic_energy": "S 88%"}, {"frequency_cm-1": 189, "symmetry": "E2", "relative_intensity": null, "raman_active": true, "kinetic_energy": "S 84%"}, {"frequency_cm-1": 192, "symmetry": "B", "relative_intensity": null, "raman_active": false, "kinetic_energy": "S 70%, Al 15%"}, {"frequency_cm-1": 197, "symmetry": "A (∥ c)", "relative_intensity": 0, "raman_active": true, "kinetic_energy": "S 84%"}, {"frequency_cm-1": 197, "symmetry": "E1 (⊥ c)", "relative_intensity": 2, "raman_active": true, "kinetic_energy": "S 94%", "motion": "turns AlS₄ groups"}, {"frequency_cm-1": 204, "symmetry": "A (∥ c)", "relative_intensity": 8, "raman_active": true, "kinetic_energy": "S 87%"}, {"frequency_cm-1": 206, "symmetry": "E2", "relative_intensity": null, "raman_active": true, "kinetic_energy": "S 70%, Mg 29%"}, {"frequency_cm-1": 216, "symmetry": "E2", "relative_intensity": null, "raman_active": true, "kinetic_energy": "S 89%", "motion": "bends AlS₄ groups"}, {"frequency_cm-1": 217, "symmetry": "E1 (⊥ c)", "relative_intensity": 11, "raman_active": true, "kinetic_energy": "S 91%", "motion": "bends AlS₄ groups"}, {"frequency_cm-1": 225, "symmetry": "A (∥ c)", "relative_intensity": 47, "raman_active": true, "kinetic_energy": "Mg 68%, S 32%", "motion": "stretches Mg–S"}, {"frequency_cm-1": 231, "symmetry": "B", "relative_intensity": null, "raman_active": false, "kinetic_energy": "S 95%"}, {"frequency_cm-1": 234, "symmetry": "B", "relative_intensity": null, "raman_active": false, "kinetic_energy": "S 93%"}, {"frequency_cm-1": 241, "symmetry": "E2", "relative_intensity": null, "raman_active": true, "kinetic_energy": "S 58%, Mg 39%", "motion": "stretches Mg–S"}, {"frequency_cm-1": 246, "symmetry": "E1 (⊥ c)", "relative_intensity": 100, "raman_active": true, "kinetic_energy": "S 88%"}, {"frequency_cm-1": 255, "symmetry": "E2", "relative_intensity": null, "raman_active": true, "kinetic_energy": "S 84%"}, {"frequency_cm-1": 259, "symmetry": "B", "relative_intensity": null, "raman_active": false, "kinetic_energy": "S 96%"}, {"frequency_cm-1": 261, "symmetry": "A (∥ c)", "relative_intensity": 10, "raman_active": true, "kinetic_energy": "S 86%", "motion": "bends AlS₄ groups"}, {"frequency_cm-1": 266, "symmetry": "E1 (⊥ c)", "relative_intensity": 24, "raman_active": true, "kinetic_energy": "S 76%, Mg 22%", "motion": "stretches Mg–S"}, {"frequency_cm-1": 273, "symmetry": "E2", "relative_intensity": null, "raman_active": true, "kinetic_energy": "S 96%"}, {"frequency_cm-1": 277, "symmetry": "A (∥ c)", "relative_intensity": 8, "raman_active": true, "kinetic_energy": "S 92%"}, {"frequency_cm-1": 282, "symmetry": "B", "relative_intensity": null, "raman_active": false, "kinetic_energy": "S 88%", "motion": "bends AlS₄ groups"}, {"frequency_cm-1": 326, "symmetry": "E1 (⊥ c)", "relative_intensity": 22, "raman_active": true, "kinetic_energy": "S 49%, Mg 46%", "motion": "stretches Mg–S"}, {"frequency_cm-1": 338, "symmetry": "B", "relative_intensity": null, "raman_active": false, "kinetic_energy": "Mg 72%, S 28%", "motion": "stretches Mg–S"}, {"frequency_cm-1": 350, "symmetry": "A (∥ c)", "relative_intensity": 2, "raman_active": true, "kinetic_energy": "S 99%", "motion": "stretches Al–S symmetrically"}, {"frequency_cm-1": 356, "symmetry": "B", "relative_intensity": null, "raman_active": false, "kinetic_energy": "S 80%, Mg 19%", "motion": "stretches Al–S symmetrically"}, {"frequency_cm-1": 422, "symmetry": "E1 (⊥ c)", "relative_intensity": 67, "raman_active": true, "kinetic_energy": "Al 59%, S 41%", "motion": "stretches Al–S antisymmetrically"}, {"frequency_cm-1": 438, "symmetry": "E2", "relative_intensity": null, "raman_active": true, "kinetic_energy": "Al 59%, S 40%", "motion": "stretches Al–S antisymmetrically"}, {"frequency_cm-1": 470, "symmetry": "A (∥ c)", "relative_intensity": 43, "raman_active": true, "kinetic_energy": "Al 62%, S 38%", "motion": "stretches Al–S antisymmetrically"}, {"frequency_cm-1": 475, "symmetry": "B", "relative_intensity": null, "raman_active": false, "kinetic_energy": "Al 63%, S 37%", "motion": "stretches Al–S antisymmetrically"}]}, "ground_state": {"method": "r²SCAN", "program": "dft", "energy_above_hull_meV_per_atom": 0, "magnetic_order": "none"}, "notes_on_the_results": {"notes": ["The second strongest line, at 151 cm⁻¹, is 84% as strong as the strongest, so a small error could make them change places.", "The Born charges, as means over directions and each element's atoms, are 4.22 for La, 2.05 for Mg, 2.57 for Al and −2.47 for S. A line's dipole needn't follow from the mean Born charges, since their principal values run from 3.45 to 5.11 for La and from −3.04 to −1.85 for S."]}, "run_times": {"this_property": ["r²SCAN DFPT Γ-point phonons, permittivity and Born charges with their ground state (24 atoms, 36 k-points, further k-points of its own for the field's response): 2.2 min on 16 vCPUs (AMD EPYC)."]}}